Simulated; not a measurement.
{"material": "amorphous Al₀.₈La₀.₂O₁.₂₉N₀.₁₄ on GaN", "family": "amorphous insulators on GaN and silicon carbide", "design": {"channel": "GaN", "host": "Al", "guest": "La", "share": 0.2, "nitrogen": 0.1}, "what": "one cell of amorphous Al₀.₈La₀.₂O₁.₂₉N₀.₁₄", "formula": "Al39La10N7O63", "method": "Quenched from the melt with the learned potential PET-MAD, which also gave the vibrations, and relaxed with its cell in r²SCAN (our DFT code). The gap with vibrations is from one snapshot, so its difference from the gap at rest is noisy. A gap is at Γ. It passes over one filled level for every 20 anions, and up to as many empty ones that are spread over fewer than ten atoms. The optical permittivity is from r²SCAN in VASP.", "check_against_measurements": {"summary": "Barriers for holes were compared with 18 photoemission values from three groups, mostly of simple oxides on GaN. A change of insulator within one group's values was 0.63 eV off, against 1.03 eV for predicting no change, but among the metal oxides alone it was hardly better than predicting no change. Barriers for electrons failed the same check (1.6 eV off, no better than no change), and oxynitrides, the interface's own dipole and the other properties are unchecked.", "properties": {"barrier for holes": {"bar": "missed, with an error in a change of 0.63 eV, where 0.5 was allowed and predicting no change gives 1.03", "least_change_taken_as_resolved": "0.65 eV"}}, "failed": {"barrier for electrons": "an error in a change of 1.63 eV, against a bar of 0.50 and 1.60 for predicting no change"}}, "known_limit": "Against 12 measured cases on GaN and SiC, ten of this method's conduction edges were within about 0.8 eV, as often high as low. MgO's was about 3 eV too low, and that of an oxide of Al and Ti 1.5 eV too high. So a change in the barrier for electrons between insulators was no better than predicting none.", "caveats": ["By our own rule, a cell is partly crystallised if its cations' strongest Bragg peak is over half a perfect crystal's. Glassy ones have 0.15 to 0.4 of it, and some lie between.", "The hybrid's gaps of these glasses can miss those of real films by about 2 eV either way. Silica's is 9.9 eV against a measured 8.9 (Afanas'ev and Stesmans, 2000), and MgO's barriers on GaN are 2.3 eV for holes and 0.1 for electrons, against a measured 1.2 and 2.8 (Supardan and colleagues, 2019)."], "quench_ps": 13.8, "partly_crystallised": false, "gap_ev": {"r2scan": 3.969, "hse06": 4.621, "dielectric_dependent_pbe0": 6.081, "dielectric_dependent_pbe0_with_vibrations": 5.687}, "cations": {"Al": {"anions_around": 4.077, "median_bond_angstrom": 1.786}, "La": {"anions_around": 6.8, "median_bond_angstrom": 2.522}}, "largest_force_left_ev_angstrom": 0.038, "structure_from_learned_potential": {"lattice_angstrom": [[11.739, 0.0, 0.0], [0.0, 11.739, 0.0], [0.0, 0.0, 11.739]], "sites_fractional": [["O", 0.9098, 0.9307, 0.267], ["O", 0.2743, 0.2894, 0.3815], ["O", 0.6065, 0.0057, 0.9083], ["O", 0.7925, 0.9479, 0.7575], ["Al", 0.6274, 0.1783, 0.412], ["O", 0.4361, 0.434, 0.5163], ["Al", 0.8346, 0.3025, 0.2416], ["O", 0.1101, 0.1857, 0.5433], ["Al", 0.8806, 0.4092, 0.6235], ["N", 0.1778, 0.9417, 0.4813], ["O", 0.7769, 0.3939, 0.1332], ["O", 0.1645, 0.3773, 0.1911], ["Al", 0.0626, 0.0481, 0.5202], ["O", 0.2595, 0.3336, 0.6331], ["Al", 0.265, 0.9126, 0.9902], ["O", 0.3496, 0.0111, 0.3145], ["Al", 0.4715, 0.5336, 0.6158], ["Al", 0.0804, 0.2504, 0.9184], ["Al", 0.3243, 0.9976, 0.459], ["Al", 0.9063, 0.6561, 0.5064], ["La", 0.246, 0.0273, 0.7234], ["La", 0.8018, 0.8952, 0.4291], ["Al", 0.6445, 0.6712, 0.3526], ["Al", 0.391, 0.7365, 0.461], ["O", 0.3875, 0.9314, 0.9094], ["Al", 0.463, 0.5822, 0.2641], ["La", 0.1852, 0.8763, 0.2742], ["O", 0.4249, 0.4774, 0.7463], ["Al", 0.1502, 0.6161, 0.4413], ["O", 0.9441, 0.0615, 0.4335], ["O", 0.2578, 0.9846, 0.1142], ["Al", 0.8981, 0.8758, 0.1281], ["O", 0.1762, 0.1752, 0.007], ["O", 0.5587, 0.0142, 0.6691], ["O", 0.4315, 0.21, 0.7519], ["O", 0.5075, 0.1995, 0.3265], ["Al", 0.0791, 0.7117, 0.0436], ["Al", 0.2657, 0.684, 0.6691], ["N", 0.757, 0.3935, 0.7289], ["O", 0.4432, 0.6094, 0.9428], ["O", 0.2602, 0.7106, 0.3887], ["O", 0.3756, 0.092, 0.562], ["Al", 0.2993, 0.3423, 0.245], ["Al", 0.6747, 0.0309, 0.7718], ["N", 0.4068, 0.6809, 0.6072], ["O", 0.4247, 0.8841, 0.4851], ["O", 0.6166, 0.5591, 0.2499], ["N", 0.8711, 0.5698, 0.6321], ["O", 0.6015, 0.2267, 0.5579], ["O", 0.1885, 0.4755, 0.4535], ["O", 0.5856, 0.779, 0.013], ["Al", 0.5261, 0.8792, 0.9086], ["La", 0.4086, 0.2049, 0.9659], ["O", 0.6402, 0.0292, 0.4433], ["O", 0.0518, 0.9752, 0.6555], ["O", 0.9534, 0.8009, 0.5333], ["O", 0.6488, 0.8001, 0.281], ["O", 0.0375, 0.7266, 0.9001], ["N", 0.0596, 0.4019, 0.9385], ["La", 0.5884, 0.3524, 0.1956], ["Al", 0.5539, 0.7325, 0.6549], ["Al", 0.3316, 0.5169, 0.8755], ["La", 0.0676, 0.3083, 0.3722], ["N", 0.2309, 0.6212, 0.8047], ["La", 0.0351, 0.5381, 0.7996], ["O", 0.8174, 0.7455, 0.1195], ["Al", 0.5576, 0.9417, 0.5325], ["O", 0.5145, 0.0879, 0.1145], ["O", 0.1281, 0.1888, 0.7816], ["O", 0.0428, 0.8156, 0.1384], ["O", 0.9259, 0.9879, 0.0327], ["O", 0.5532, 0.3203, 0.0005], ["O", 0.3127, 0.3615, 0.88], ["O", 0.2109, 0.8251, 0.7047], ["La", 0.9533, 0.9968, 0.8345], ["O", 0.61, 0.5922, 0.6415], ["Al", 0.4316, 0.1088, 0.2395], ["Al", 0.967, 0.0683, 0.2847], ["Al", 0.6467, 0.0527, 0.0529], ["Al", 0.888, 0.1324, 0.0598], ["O", 0.4973, 0.656, 0.3942], ["O", 0.7849, 0.6695, 0.4088], ["Al", 0.1736, 0.7684, 0.8476], ["Al", 0.6787, 0.8063, 0.1354], ["O", 0.3288, 0.2072, 0.1727], ["Al", 0.1327, 0.4569, 0.0644], ["O", 0.9141, 0.4057, 0.3171], ["Al", 0.0974, 0.8356, 0.5824], ["O", 0.631, 0.8165, 0.5591], ["O", 0.0251, 0.3866, 0.6626], ["O", 0.1419, 0.6802, 0.5781], ["Al", 0.1209, 0.2758, 0.6595], ["Al", 0.3423, 0.6484, 0.0513], ["O", 0.7211, 0.9458, 0.1176], ["Al", 0.4951, 0.1489, 0.6324], ["O", 0.2632, 0.5262, 0.0232], ["N", 0.9256, 0.1874, 0.1993], ["La", 0.8828, 0.5741, 0.2269], ["O", 0.5514, 0.7748, 0.8002], ["O", 0.9414, 0.1872, 0.9283], ["La", 0.7454, 0.3333, 0.9231], ["O", 0.1173, 0.0799, 0.2611], ["Al", 0.1991, 0.1215, 0.1417], ["O", 0.8391, 0.2856, 0.5496], ["O", 0.2376, 0.7594, 0.0112], ["O", 0.0526, 0.5813, 0.1071], ["Al", 0.7248, 0.2654, 0.6451], ["O", 0.7416, 0.1632, 0.0344], ["Al", 0.3619, 0.3423, 0.7409], ["Al", 0.7337, 0.5459, 0.7175], ["O", 0.7181, 0.256, 0.3232], ["O", 0.3945, 0.6818, 0.1807], ["O", 0.7055, 0.1745, 0.7633], ["Al", 0.5804, 0.6629, 0.9079], ["O", 0.6942, 0.583, 0.8615], ["O", 0.1603, 0.9241, 0.8852], ["O", 0.4081, 0.4444, 0.2413], ["O", 0.0083, 0.6215, 0.3939], ["Al", 0.3009, 0.3847, 0.4925]]}, "structure_after_r2scan": {"lattice_angstrom": [[11.627, -0.212, -0.042], [-0.212, 11.825, 0.168], [-0.042, 0.168, 11.845]], "sites_fractional": [["O", 0.9278, 0.9223, 0.2666], ["O", 0.273, 0.2922, 0.3841], ["O", 0.6046, 0.0043, 0.9119], ["O", 0.7925, 0.9676, 0.7624], ["Al", 0.6291, 0.1824, 0.4142], ["O", 0.4353, 0.4415, 0.5159], ["Al", 0.8362, 0.3021, 0.237], ["O", 0.1047, 0.1827, 0.5476], ["Al", 0.8785, 0.4108, 0.6245], ["N", 0.1757, 0.9434, 0.4836], ["O", 0.779, 0.397, 0.1318], ["O", 0.1647, 0.3694, 0.1884], ["Al", 0.06, 0.0445, 0.521], ["O", 0.2553, 0.3354, 0.6312], ["Al", 0.2649, 0.9075, 0.993], ["O", 0.3462, 0.0092, 0.3143], ["Al", 0.4722, 0.5384, 0.6147], ["Al", 0.0802, 0.2512, 0.9173], ["Al", 0.325, 0.9961, 0.459], ["Al", 0.9087, 0.6576, 0.5052], ["La", 0.2441, 0.0279, 0.7209], ["La", 0.7977, 0.893, 0.4236], ["Al", 0.6464, 0.668, 0.3532], ["Al", 0.3958, 0.7398, 0.4574], ["O", 0.3884, 0.9213, 0.9124], ["Al", 0.4641, 0.58, 0.2644], ["La", 0.1747, 0.8786, 0.279], ["O", 0.4262, 0.4773, 0.7443], ["Al", 0.1514, 0.6177, 0.441], ["O", 0.9443, 0.0609, 0.4287], ["O", 0.2512, 0.9837, 0.1112], ["Al", 0.9117, 0.8695, 0.1296], ["O", 0.1786, 0.1777, 0.005], ["O", 0.5547, 0.0149, 0.673], ["O", 0.4201, 0.2075, 0.7505], ["O", 0.5089, 0.197, 0.3253], ["Al", 0.0852, 0.7021, 0.042], ["Al", 0.2681, 0.6873, 0.6677], ["N", 0.7543, 0.3976, 0.7303], ["O", 0.4488, 0.6049, 0.9417], ["O", 0.2615, 0.7163, 0.3863], ["O", 0.3745, 0.089, 0.5626], ["Al", 0.2994, 0.3381, 0.2454], ["Al", 0.6696, 0.0388, 0.7774], ["N", 0.4098, 0.6841, 0.6048], ["O", 0.4282, 0.8872, 0.4839], ["O", 0.6192, 0.5593, 0.2529], ["N", 0.8762, 0.5693, 0.6312], ["O", 0.5946, 0.2297, 0.5561], ["O", 0.1869, 0.4776, 0.451], ["O", 0.5918, 0.7754, 0.0122], ["Al", 0.5276, 0.8739, 0.9098], ["La", 0.4043, 0.2086, 0.9662], ["O", 0.6455, 0.0351, 0.4476], ["O", 0.0502, 0.9703, 0.6564], ["O", 0.9532, 0.8022, 0.5302], ["O", 0.6544, 0.7989, 0.2843], ["O", 0.0423, 0.716, 0.9001], ["N", 0.0571, 0.4002, 0.9376], ["La", 0.5882, 0.3551, 0.1953], ["Al", 0.5578, 0.7363, 0.6571], ["Al", 0.3335, 0.5153, 0.8732], ["La", 0.0667, 0.3005, 0.3701], ["N", 0.2362, 0.6217, 0.8034], ["La", 0.0365, 0.5358, 0.7972], ["O", 0.8164, 0.7497, 0.123], ["Al", 0.5605, 0.9475, 0.5378], ["O", 0.5071, 0.0891, 0.1125], ["O", 0.1232, 0.1862, 0.7831], ["O", 0.0487, 0.805, 0.1324], ["O", 0.9257, 0.9871, 0.0374], ["O", 0.5525, 0.3236, 0.0027], ["O", 0.3092, 0.3608, 0.8758], ["O", 0.212, 0.8242, 0.704], ["La", 0.9584, 0.0017, 0.8378], ["O", 0.6129, 0.5987, 0.6426], ["Al", 0.431, 0.1078, 0.2389], ["Al", 0.968, 0.0665, 0.2812], ["Al", 0.6389, 0.0531, 0.0544], ["Al", 0.8829, 0.1288, 0.06], ["O", 0.497, 0.6562, 0.3917], ["O", 0.7847, 0.6684, 0.4125], ["Al", 0.1789, 0.7648, 0.8471], ["Al", 0.6788, 0.8093, 0.1379], ["O", 0.3294, 0.2072, 0.1746], ["Al", 0.131, 0.4522, 0.0641], ["O", 0.9215, 0.4036, 0.311], ["Al", 0.0977, 0.8346, 0.5827], ["O", 0.6356, 0.8252, 0.5634], ["O", 0.0219, 0.382, 0.6653], ["O", 0.1436, 0.6813, 0.5756], ["Al", 0.1155, 0.2731, 0.6598], ["Al", 0.3477, 0.6433, 0.0477], ["O", 0.7108, 0.9514, 0.1259], ["Al", 0.4922, 0.1491, 0.637], ["O", 0.264, 0.522, 0.0202], ["N", 0.9199, 0.1843, 0.1984], ["La", 0.8834, 0.5742, 0.2277], ["O", 0.5549, 0.7753, 0.8011], ["O", 0.9398, 0.1844, 0.9295], ["La", 0.7442, 0.3356, 0.9231], ["O", 0.1184, 0.0836, 0.2589], ["Al", 0.1993, 0.1203, 0.1384], ["O", 0.8299, 0.29, 0.5534], ["O", 0.241, 0.7527, 0.01], ["O", 0.0535, 0.573, 0.1095], ["Al", 0.7145, 0.2726, 0.6476], ["O", 0.7377, 0.1638, 0.0327], ["Al", 0.3587, 0.3426, 0.7388], ["Al", 0.7372, 0.5496, 0.7172], ["O", 0.7193, 0.2626, 0.3233], ["O", 0.4013, 0.6765, 0.1753], ["O", 0.6821, 0.1843, 0.7664], ["Al", 0.5881, 0.6631, 0.9073], ["O", 0.7016, 0.588, 0.8593], ["O", 0.1621, 0.9183, 0.8846], ["O", 0.4089, 0.4425, 0.2414], ["O", 0.009, 0.628, 0.3921], ["Al", 0.2987, 0.3888, 0.4914]]}, "run_times": ["r²SCAN and HSE06 on the channel's crystal in our DFT code (4 atoms): 11 s on 16 vCPUs (Intel Xeon).", "melt, quench and vibrations of the glass with PET-MAD, 6 runs (119 atoms): 2,115 to 2,986 s each on 4 vCPUs (AMD EPYC).", "r²SCAN relaxation of the glass in our DFT code, 6 runs (119 atoms): 198 to 490 s each on 16 vCPUs (AMD EPYC, Intel Xeon).", "levels of the glass in our DFT code, once with HSE06 and twice with dielectric-dependent PBE0, 6 runs (119 atoms): 225 to 954 s each on 16 vCPUs (AMD EPYC, Intel Xeon).", "melt and quench of the insulator on the channel with PET-MAD, 10 runs (298 atoms): 746 to 1,863 s each on 16 vCPUs (AMD EPYC, Intel Xeon).", "r²SCAN relaxation of the stack in our DFT code, 10 runs (388 atoms): 363 to 1,277 s each on 16 vCPUs (AMD EPYC, Intel Xeon)."]}